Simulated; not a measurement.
{"formula": "FeCo7", "space_group": "P4/mmm", "property": "optical response and colour of a metal", "method": {"name": "r²SCAN", "program": "dft", "known_error": "In our tests on 21 metals, its reflectance near 633 nm missed the measured one by 4 percentage points in the median, but by 19 to 28 in copper, TiN and AuAl₂, and in an earlier test by 38 in VN."}, "notes": ["The spectrum is that of independent particles, without local fields or spin–orbit coupling. The free electrons' damping isn't calculated, but taken as 0.1 eV. The transitions between bands are smeared by 0.1 eV, and their lifetimes, which would smooth peaks and dips, are left out.", "A reflectance is a flat surface's at normal incidence, and the colour is that of its mirror reflection in daylight. They and ε are means over polarisations. The film is free-standing and has that mean ε, and the sunlight is AM1.5G. The sphere is far smaller than the wavelength, and a value for a range is a mean over photon energy. The dip is the lowest clear local minimum from 390 to 750 nm, and its place is only rough.", "These are the figures of the magnetic order that is given, and can change much with that order. The plasma energy and colour can be far off if the moments are false.", "The lowest plasmon is taken as the first energy at which ε₁ rises through zero with an ε₂ under 2, or under 5 if that zero is sharp. The strongest peak of energy loss can lie far higher. Over 8 eV ε₁ often grazes zero, so the plasmon can be many eV wide, and another zero could have counted. Its energy hasn't been tested against measurement.", "The remaining notes are on the crystal's structure and ground state.", "r²SCAN puts the magnetic metals Cr, Fe and Co too low in energy beside many of their compounds, so one that has been made can seem unstable, most of all where that element is among its competing phases.", "r²SCAN can give a metal moments that are too large, or that the real one lacks, and can choose the wrong order."], "structure": {"cell": {"a": 4.978, "c": 3.536}, "sites": [["Fe", "1a", 0, 0, 0], ["Co", "1c", 0.5, 0.5, 0], ["Co", "2f", 0, 0.5, 0], ["Co", "4k", 0.2529, 0.2529, 0.5]], "relaxed_in": "r²SCAN", "starting_structure": "a calculated one from the Alexandria database"}, "values": {"unscreened_plasma_energy_of_free_electrons_eV": 7.17, "least_unscreened_plasma_energy_over_polarisations_eV": 6.95, "polarisation_of_plasmon_and_onset": "none, as they are those of the mean ε", "lowest_plasmon_eV": 12.03, "interband_onset_eV": null, "reflectance_percent": {"450 nm": 53, "550 nm": 65, "633 nm": 64, "650 nm": 64}, "permittivity_at_633_nm": {"ε1": -9.1, "ε2": 23}, "dip_in_reflectance": {"wavelength_nm": 440, "reflectance_percent": 52}, "interband_ε2": {"0.5 eV": 55, "0.75 eV": 38, "1 eV": 26, "1.25 eV": 25, "1.5 eV": 22, "2 eV": 22, "3 eV": 17, "5 eV": 4.3}, "plasmonic_quality_−ε1/ε2_at_633_nm": 0.39, "colour_CIELAB": {"L*": 84, "a*": -2, "b*": 9, "C*": 9}, "sunlight_absorbed_by_an_opaque_piece_percent": 31, "daylight_through_a_10_nm_film_percent": 22, "width_of_hyperbolic_range_eV": 0.0, "absorption_of_a_small_sphere_in_water_um2_per_um3": {"400 to 700 nm": 15, "700 to 1350 nm": 4.2}, "mean_interband_ε2_from_800_to_2500_nm": 31}, "ground_state": {"method": "r²SCAN", "program": "dft", "energy_above_hull_meV_per_atom": 45, "magnetic_order": "ferromagnetic"}, "notes_on_the_results": {"notes": ["The free electrons' plasma energy is 7.17 eV (7.0 across c and 7.6 along c). With the transitions between bands, the lowest plasmon lies at 12.03 eV, where the mean ε₁ rises through zero and ε₂, with the free electrons' part, is 1.7.", "Up to 8 eV, the mean ε₂ of the transitions between bands has local peaks of 17 at 3.2 eV and 5.2 at 7.4 eV. It is already over 1 at 0.3 eV, the lowest energy that is looked at, so no onset is given. A clear window, in which it stays under 1 just above the plasmon, is looked for only where the plasmon lies under 5 eV.", "The absorption of a small sphere of it in water has no strong, clear peak between 0.5 and 5 eV, but rises to 117 μm² per μm³ by 5 eV. The sphere's plasmon needs ε₁ near −3.5 and a small ε₂."]}, "run_times": {"this_property": ["r²SCAN single point with independent-particle optics (8 atoms, 980 k-points, 490-point k-mesh for the optics, 148 bands, k·p interpolation between the k-points, spin-polarised): 4.6 min on 4 vCPUs (AMD EPYC)."]}}